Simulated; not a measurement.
{"formula": "AgCuHgSiSe4", "space_group": "I-4", "property": "point defect", "of": {"defect": "Li on Hg's site"}, "method": {"name": "HSE06 supercell at one k-point, with the atoms held where r²SCAN left them after a search in PBEsol, and corrected for its size", "program": "VASP 6.6.1, with our DFT code for the band gap and the permittivities, our DFT code for the step to the valence-band top, and pydefect 0.10.1 for the correction", "known_error": "Only two deep acceptors' levels were checked, which were 0.06 and 0.13 eV deeper than measured. Any check of this hybrid's levels against measurement, here or in the notes, used r²SCAN's step from the supercell's highest filled level to the valence-band top. None was repeated with the hybrid's own step, which is used here. That step is calculated in our DFT code, and is taken to be the same in VASP."}, "notes": ["The remaining notes are on the crystal's structure and ground state.", "r²SCAN puts Cu's and Ag's filled d levels too high, so such a compound's gap is typically 0.6 to 1.1 eV too narrow, and can close."], "caution": "Some of these results are doubtful; see the notes after them.", "structure": {"cell": {"a": 5.864, "c": 11.209}, "sites": [["Ag", "2a", 0, 0, 0], ["Cu", "2b", 0, 0, 0.5], ["Hg", "2c", 0, 0.5, 0.25], ["Si", "2d", 0, 0.5, 0.75], ["Se", "8g", 0.2034, 0.2641, 0.6251]], "relaxed_in": "r²SCAN", "starting_structure": "a calculated one from the Open Quantum Materials Database"}, "values": {"host_band_gap_eV": 0.85, "stable_charges": [0, -1], "transition_levels": [{"charges": "0/-1", "above_valence_band_eV": null, "below_conduction_band_eV": null}]}, "ground_state": {"method": "r²SCAN", "program": "our DFT code", "energy_above_hull_meV_per_atom": 8, "magnetic_order": "none"}, "notes_on_the_results": {"notes": ["Charges from +1 to −1 were calculated, in a supercell of 48 atoms whose images lie 10.8 Å apart. There, at one mean-value k-point, away from Γ, VASP relaxed six defect structures with PBEsol, and then, with r²SCAN, the best at each charge that the defect held. A relaxation stops, often at its first step in the second functional, once it is predicted to gain under 4 meV more in the first or 8 meV in the second, and that gain is counted. One that runs out of steps may have up to 50 meV left. The size correction (after Kumagai and Oba) uses a static permittivity of 11.9 to 18.4 by axis, from our DFT code's perturbation theory with r²SCAN. That functional gives this crystal a direct gap of only 0.17 eV, so the permittivity is a rough one, from a coarse k-mesh that avoids the points of high symmetry.", "VASP then ran HSE06 on two of the defect's structures and on the perfect cell, with the atoms held. Those are the states that were stable in r²SCAN or might become so, and the hybrid hasn't tested any other charge. The valence-band top is the perfect cell's highest level, moved by HSE06's own step from its k-point to the true top, and the gap of 0.8 eV is HSE06's by our DFT code. These values leave out spin–orbit coupling, which narrows the ground state's gap by 0.04 eV. The step from the perfect cell's highest filled level to the valence-band top is 0.13 eV, by two HSE06 runs in our DFT code on r²SCAN's structures: the perfect supercell at its one k-point, and the crystal's own cell on a k-mesh. Having only one k-point shifts that level, usually downwards through the exact exchange, and counting the step from it cancels that error.", "A carrier is widely spread in the hybrid. In so small a cell its exchange with itself and the size correction then make its level too deep, so that isn't settled. In our tests such acceptors came out 0.15 to 0.35 eV deeper than measured.", "As the Fermi level rises through the gap, the defect's charge goes from 0 to −1. (0/−1) isn't settled, and came out 0.12 eV above the valence-band top and 0.73 eV below the conduction-band bottom. No positive state was found to be stable in the gap.", "Counting from the valence-band top, the study from r²SCAN's energies, in the same gap, has (0/−1) shallow, about 0.036 eV from the valence-band top by a hydrogen-like model.", "At a charge of −1, it has 4 Se at 2.64 Å, where Hg had 4 Se at 2.72 Å. At a charge of 0, with one unpaired electron, it has 4 Se at 2.64 Å, where Hg had 4 Se at 2.72 Å.", "At a charge of 0 a carrier has a wide orbital, which in so small a cell gains up to 0.11 eV too much by exchange with itself, so it may be bound that much less.", "Places off the site weren't searched at a charge of −1, and so small an ion may lie lower at one. Only the nearest neighbours are listed, so longer bonds may be left out."]}, "run_times": {"this_property": ["Our DFT code, r²SCAN single point (8 atoms, 4×4×4 k-mesh): 10 s on 4 vCPUs (AMD EPYC).", "Our DFT code, HSE06 single point with band energies, 2 runs (8 atoms, 75 k-points): 58 s (bands at 2 k-points) and 87 s (bands at 3 k-points) on 16 vCPUs (AMD EPYC).", "Our DFT code, HSE06 single point (8 atoms, 75 k-points): 43 s on 16 vCPUs (AMD EPYC).", "Our DFT code, r²SCAN single point with band energies (8 atoms, 5×5×5 k-mesh, bands at 4 k-points): 13 s on 4 vCPUs (AMD EPYC).", "Our DFT code, r²SCAN DFPT permittivity and Born charges with their ground state (8 atoms, 4×4×4 k-mesh): 3.9 min on 16 vCPUs (AMD EPYC).", "Our DFT code, r²SCAN DFPT Γ-point phonons with their ground state (8 atoms, 4×4×4 k-mesh): 9.1 min on 16 vCPUs (AMD EPYC).", "pydefect, finite-size charge corrections, 6 runs: 2 to 3 s each on 4 vCPUs (AMD EPYC), summing to 14 s.", "Our DFT code, HSE06 single point of the perfect supercell for the step to the valence-band top (48 atoms, 1 k-point): 24 s on 16 vCPUs (Intel Xeon).", "Our DFT code, HSE06 single point with band edges for the step to the valence-band top (8 atoms, 125 k-points): 55 s on 16 vCPUs (Intel Xeon).", "Its runs, timed or not, include those on the perfect crystal, and the semilocal search for the defect's structures."]}}